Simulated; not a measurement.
{"defect": "a regular O atom, as a place where a carrier may trap itself", "place": "5.0 Å into the amorphous InGaZnO₄ from interface 2, amorphous InGaZnO₄ over amorphous Al₂O₃", "stack": "amorphous Al₂O₃ on amorphous InGaZnO₄", "series": ["regular sites of one stack as traps, in a stack of amorphous Al₂O₃ on amorphous InGaZnO₄"], "model": "The clean cell has 270 atoms and is 11.0 × 11.0 Å in the plane. It repeats 14 Å of amorphous InGaZnO₄ and 11 Å of amorphous Al₂O₃, with no vacuum. The periodic stack has 14 Å of amorphous InGaZnO₄ and 11 Å of amorphous Al₂O₃, with two abrupt interfaces and no hydrogen. Both glasses were melted and quenched together, with walls to keep their cations from mixing, on the learned potential NEP89, and then annealed on the learned potential PET-MAD, while a restraint kept the layers from polarising along the normal. This one was chosen from 8 that r²SCAN relaxed, by their energies, gaps, built-in fields and odd coordinations. r²SCAN aged it by keeping whichever of 630 local disturbances lowered it, and relaxed its atoms and its period at a fixed area. The disorder of so small a cell leaves a built-in field of about 0.4 V/nm in the amorphous InGaZnO₄, in r²SCAN. It is one model of many possible local structures.", "method": "Plane-wave PAW DFT in our DFT code, with waves that fade out about a cutoff of 510 eV and end at 561, the one k-point (¼, ¼, ¼) and 0.01 eV of Gaussian smearing. The meta-GGA r²SCAN and the screened hybrid HSE06 each relaxed all the atoms, at a fixed lattice. The learned potential PET-MAD, which knows no charge, relaxed 42 starts near this site and proposed 9 forms. Rough neutral single points, and then the relaxed states' orbitals, suggested which charges could be stable with the Fermi level between about -0.2 and 2.9 eV on HSE06's scale below. No charge past ±4 was tried, nor past ±2 in a cell that differs from the clean one only by an O atom or an added H. r²SCAN relaxed the likeliest forms, and some that were built by rule, with the charge +2, +1 or 0. In each charge that it held, it also relaxed any new form among the lowest two that another learned potential found from those forms and 32 or more distortions. That search had two rounds, whose starts and forms are counted together, repeats included. The second had more and other distortions, and handed up to twice as many forms to r²SCAN. HSE06 relaxed the lowest of them and further starts, with the charge +1 or 0. Each charge's lowest state was then solved again, in every functional, with a free spin and a search for lower electronic states. A charge counts only if it stays at the defect. Its periodic images are removed by this study's own solution of Komsa and Pasquarello's model, with a Gaussian charge and a fitted dipole between layers of calculated permittivity, lined up at the far atoms. As a check, HSE06 relaxed each state again in a cell of twice the area, without that search. A layer's band edges are calculated apart, in the same functional on a k-mesh, and lined up by the potential at its inner atoms. They are the bulk material's, and lack a thin layer's confinement, though a monolayer's are those of the lone sheet. A crystal's have r²SCAN's shift from spin–orbit coupling, which nothing else has, and a glass's lie in the tails of its bands. No energy has vibrations or temperature.", "known_errors": "Against 10 measured levels of dangling bonds at Si and SiC under SiO₂, HSE06 was 0.58 eV off on average (28% of the gap). That failed our check, as it did no better between like cases than predicting no change. On Si its +1/0 levels were on average 0.31 eV too low (28%), and its 0/−1 levels 0.13 eV too high (12%). On SiC those of a C adatom over a second-layer C, which may not be the measured centre, were 2.01 eV too high (62%). Against 46 measured levels of main-group defects in bulk crystals, placed in the middle of such stacks' channels, HSE06 gave a value for 43, and was 0.13 eV off on average (7% of the gap). That missed our marks, but beat predicting no change between like cases. Against 24 measured levels of transition metals placed likewise, HSE06 was 0.18 eV off on average (13% of the gap). That passed our check. Against 9 measured levels in insulators, which are less surely assigned, HSE06 gave a value for 7, and was 0.54 eV off on average (8% of the insulator's calculated gap), mostly too low. That missed our marks, but beat predicting no change between like cases. Against 36 measured valence offsets at insulators, HSE06 was 0.73 eV off on average (36% of their size), mostly too low. That missed our marks, but beat predicting no change between like cases. HSE06's isotropic hyperfine couplings were a median of 22% from 9 measured ones. That missed our marks, but beat predicting no change between like cases. This stack's HSE06 barrier for holes from amorphous InGaZnO₄ into amorphous Al₂O₃, as a mean over its interfaces, is 1.21 eV (127%) under one laboratory's measurement, and has the opposite sign, so which side's band edge is the higher is probably wrong here. A 4×4 k-mesh moved r²SCAN's formation energies of seven defects by up to 0.03 eV (about 1%) in a stack on Si that is 12 Å wide, and a Si vacancy's by 0.18 eV (about 5%) in one of 11 Å. The search for forms had one round unless the method says two, and it can miss a lower one, above all in a glass. After one round, a harder search put some charge over 0.1 eV lower in r²SCAN in 18 of 70 random defects, by 0.55 eV on average (19% of those formation energies) and up to 1.3. After two, a third round did so in 8 of 50 others, by 0.47 eV on average (23% of those formation energies) and up to 1.0. A state with fewer than two unpaired electrons had our DFT code's light search for lower electronic states, and its standard one lowered none of 180 such states. In 139 defects, VASP's r²SCAN levels on the same structures differed by 0.02 eV on average (0.8% of the first layer's HSE06 gap).", "notes": ["The clean stack has this site as it stands, so the formation energies are only those of charging or reshaping it.", "None of the other charges that were tried gave HSE06 a deep level in that range. This cell can't show a shallow level.", "In HSE06 the valence band of amorphous Al₂O₃ reaches into the gap of amorphous InGaZnO₄, to 0.08 eV, so a level or a Fermi level under that lies in that band."], "conventions": "Edges, levels and orbitals count from each functional's own valence edge of amorphous InGaZnO₄, where that layer comes nearest to the defect. A formation energy has the Fermi level there. Atoms keep their numbers in the clean stack. The near atoms' places count from the defect's centre, with z across the layers. Each is at its periodic image nearest that, so a bond may cross the cell's edge. An IAO charge is an atom's charge in our DFT code's intrinsic atomic orbitals.", "the_site_in_the_clean_stack_in_HSE06": {"atoms": [{"atom": "O67", "bonds_angstrom": ["In 2.056", "In 2.147", "In 2.186"], "bond_angles_degrees": [99.4, 116.4, 119.1], "iao_charge": -0.89}]}, "band_edges_eV": {"HSE06": {"amorphous InGaZnO₄": {"valence": 0.0, "conduction": 2.62}, "amorphous Al₂O₃": {"valence": 0.08, "conduction": 5.52}}, "HISS": {"amorphous InGaZnO₄": {"valence": 0.0, "conduction": 3.55}, "amorphous Al₂O₃": {"valence": 0.01, "conduction": 6.52}}, "TASK": {"amorphous InGaZnO₄": {"valence": 0.0, "conduction": 2.47}, "amorphous Al₂O₃": {"valence": -0.03, "conduction": 6.09}}, "r²SCAN": {"amorphous InGaZnO₄": {"valence": 0.0, "conduction": 1.51}, "amorphous Al₂O₃": {"valence": 0.05, "conduction": 4.42}}}, "lowest held charges as the Fermi level rises through the gap of amorphous InGaZnO₄": {"HSE06": ["0"], "HISS": ["0"], "TASK": ["0"], "r²SCAN": ["0"]}, "charge_states": [{"charge": "0", "formation_energy_eV": {"HSE06": 0.0, "HISS": 0.0, "r²SCAN": 0.0}, "in_HSE06": {"net_spin_moment_mu_B": 0, "atoms": [{"atom": "O67", "bonds_angstrom": {"In34": 2.056, "In33": 2.146, "In21": 2.184}, "bond_angles_degrees": [99.5, 116.4, 119.2], "iao_charge": -0.89, "iao_charge_in_the_clean_stack": -0.89}], "largest_move_of_a_host_atom_angstrom": {"within 5 Å": 0.0, "beyond": 0.0}, "included_correction_for_periodic_images_eV": 0.0, "near_atoms_angstrom": {"O67": [0.0, 0.0, 0.0], "In34": [-1.88, 0.42, -0.73], "In33": [0.35, -1.89, 0.94], "In21": [0.76, 1.33, 1.56], "Zn48": [0.55, -1.11, -2.08], "O247": [1.41, -2.36, -0.75], "O237": [1.5, -0.59, 2.36], "O121": [-1.51, -1.34, -2.16], "O195": [-2.84, -0.06, 1.11], "O265": [2.73, 1.21, 0.73], "O76": [1.77, 0.62, -2.49], "O231": [-1.86, 2.48, -0.61], "Ga20": [2.86, 1.06, -1.06], "O243": [-1.72, -2.7, 0.52], "O203": [0.86, 3.17, 0.5], "O110": [-0.83, 1.91, 2.8], "Zn50": [-2.26, -1.5, 2.38]}}, "change of HSE06's formation energy in a cell of twice the area, eV": 0.0}], "charges_tried_and_not_held": {"HSE06": {"+1": "the charge or a change of bonds went elsewhere in the stack"}, "r²SCAN": {"+2": "a hole lay in the stack's own filled states, wholly or in part", "+1": "the charge or a change of bonds went elsewhere in the stack"}}, "run_times": ["r²SCAN relaxation in our DFT code (270 atoms): 71 s on 16 vCPUs (AMD EPYC).", "search of the defect's forms with the learned potential PET-MAD, 2 runs (270 atoms): 138 to 227 s each on 16 vCPUs (AMD EPYC, Intel Xeon).", "r²SCAN single point with a search for lower states in our DFT code (270 atoms): 135 s on 16 vCPUs (AMD EPYC).", "r²SCAN rough single points on the proposed forms in our DFT code, 3 runs (270 atoms): 44 to 174 s each on 16 vCPUs (AMD EPYC 9755).", "r²SCAN relaxation in our DFT code, 6 runs (270 atoms): 11 to 41 s each on one H100.", "relaxations with a learned potential, and not DFT, 2 runs (270 atoms): 7 to 10 s each on one shared H100.", "r²SCAN single point with a search for lower states in our DFT code (270 atoms): 12 s on one H100.", "HSE06 relaxation in our DFT code (270 atoms): 19 s on one H200.", "HSE06 single point with a search for lower states in our DFT code (270 atoms): 35 s on one H200.", "HSE06 relaxation in our DFT code, 3 runs (270 to 540 atoms): 16 to 117 s each on one H100.", "HSE06 single point with a search for lower states in our DFT code (270 atoms): 44 s on one H100.", "HISS single point with a search for lower states in our DFT code, 2 runs (270 atoms): 57 to 63 s each on one H100.", "TASK single point with a search for lower states in our DFT code (270 atoms): 24 s on one H100.", "TASK single point with a search for lower states in our DFT code (270 atoms): 129 s on 16 vCPUs (AMD EPYC).", "HSE06 relaxation in our DFT code (540 atoms): 555 s on 60 vCPUs (Intel Xeon)."]}